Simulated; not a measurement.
{"material": "amorphous SiO₂/largely crystalline HfO₂ with an oxide layer of 50% Ge and 50% Sr", "family": "dipole layers between amorphous silica and largely crystalline hafnia", "design": {"dopant": "Ge", "codopant": "Sr", "share": 50}, "added_cations_1e14_per_cm2": {"Ge": 3.63, "Sr": 3.63}, "method": "Learned potentials made this structure. NEP89 quenched the two films, and PET-MAD relaxed them, and then, with every mass set to 25 u, melted the middle of the stack at 5000 K, held it at 3200 K for 4.5 ps, cooled it to 1400 K in 9 ps and then to 100 K, and relaxed it. r²SCAN at 500 eV (PAW, Γ point, dipole correction) then relaxed it for up to 12 steps, towards 0.12 eV/Å. Atoms tagged 0 stayed where the potentials put them, and those tagged 2 moved as one body. The undoped stacks' and crystalline oxides' values were calculated beforehand in the DFT code, with the same PAW files. A threshold shift is the vacuum step of a blank, which is the same stack with a layer of HfO₂, less this stack's.", "check_against_measurements": "This method missed its check: for six elements, differences between mean shifts were 0.32 V off, where 0.25 was allowed and predicting no change gives 0.44. That supports a large change's direction, and not its size. The other quantities are unchecked. No measured shift was compared for Ge. Measured with Sr alone, in other stacks: the most negative of five caps of unknown dose (Kirsch et al., Applied Physics Letters, 2008), whose shifts were 0.25 to 0.6 V in size (Sivasubramani et al., VLSI Symposium 2007).", "limits": "There is no silicon channel, gate metal or fixed charge, and the layer was put at the interface by hand. The potentials have no explicit long-range electrostatics. PET-MAD's energies favour large dipoles more than r²SCAN's do, so it probably exaggerates differences between layers. The slab's free faces can set its gap. The melt's height is fixed by an assumed volume for each oxide, which the added thickness mostly repeats.", "note": "This is one small glass. Its step scatters from glass to glass by 0.6 to 1.2 V, depending on the layer, so only the mean of many is a prediction. A state's shares are as the DFT code divides it among the atoms, and another division would give other shares.", "zero_of_the_shifts": "The blank only adds HfO₂ to HfO₂, which should shift nothing, yet its vacuum step lies 0.26 ± 0.05 V from that of the stack with no layer, for an unknown cause. So the zero of these shifts is unsure by about that much, and those from the blank were mostly more negative than the measured ones.", "threshold_shift_of_all_cells_V": {"mean": -0.64, "standard_error": 0.074, "cells": 128, "mean_from_the_stack_with_no_layer": -0.375}, "r2SCAN": {"vacuum_step_hafnia_less_silica_eV": 0.145, "slab_gap_eV": 3.494, "highest_filled_state_shares": {"Si": 0.0, "O": 0.96, "Hf": 0.03, "Ge": 0.01, "Sr": 0.0}, "lowest_empty_state_shares": {"Si": 0.02, "O": 0.58, "Hf": 0.04, "Ge": 0.33, "Sr": 0.03}, "threshold_shift_V": -1.673, "largest_force_left_eV_per_angstrom": 0.099, "dopants": {"Ge": {"effective_coordination_number": 3.83, "oxygen_bond_angstrom": 1.743, "share_of_its_oxygens_on_Si": 0.19, "share_of_its_oxygens_on_Hf": 0.62}, "Sr": {"effective_coordination_number": 5.23, "oxygen_bond_angstrom": 2.507, "share_of_its_oxygens_on_Si": 0.38, "share_of_its_oxygens_on_Hf": 0.52}}, "Si_O_Si_bridges": 45, "oxygens_on_one_Si": 7, "O_O_bonds": 0}, "structure_from_the_learned_potentials": {"cell_angstrom": [10.5, 10.5, 29.0], "elements": "Si O O O O O O O O O Si O Si O O Si Si Si O O O O Si O O O O O Si O O Si O O O Si Si O O O O O O O O Si O Si O O Si Si Si O Si Si Si Si O O Si O O Si O O O Si O O Si O O O Hf Hf Hf O O Hf Hf O O O O Hf O O O Hf O O Hf O O O Hf O O Hf Hf Hf O Hf O O O O Hf O Hf O O O Hf Hf O O O O Hf O Hf O Hf O O O O Hf O O O O O O O Hf O O O O Hf Hf Ge Ge Ge Sr O Sr Sr O O O Sr Ge O O O O O O O O", "tags": "10111111100010110000100100100100111111000100100010111111100011001100011121121111111122221112121212122121122122222111212221212212122211211121122211111111111111111111", "positions_angstrom": [[6.786, 4.196, 11.472], [1.604, 3.578, 8.547], [9.119, 1.71, 9.316], [2.382, 2.817, 11.014], [7.609, 5.508, 11.896], [8.171, 9.86, 9.925], [7.032, 0.028, 12.398], [5.867, 4.593, 10.171], [5.624, 9.375, 10.451], [5.848, 6.997, 8.91], [1.526, 3.075, 7.014], [8.261, 9.441, 5.283], [9.281, 2.446, 10.712], [1.726, 1.472, 6.949], [9.858, 6.764, 11.868], [0.522, 7.833, 11.518], [8.939, 3.014, 5.929], [4.393, 4.19, 6.956], [9.164, 0.213, 7.406], [5.529, 4.785, 5.898], [3.986, 0.885, 10.485], [5.599, 0.946, 6.112], [9.341, 0.075, 5.789], [0.068, 9.266, 12.186], [7.541, 5.536, 7.468], [2.897, 3.779, 6.351], [5.939, 3.674, 12.689], [0.413, 10.182, 5.527], [8.28, 0.438, 8.727], [1.921, 7.326, 12.144], [4.138, 5.215, 8.189], [7.196, 8.347, 5.915], [10.407, 3.604, 10.617], [7.538, 8.093, 11.692], [0.831, 0.098, 10.008], [0.516, 0.219, 11.594], [1.516, 9.273, 9.343], [5.126, 6.851, 14.25], [1.435, 9.415, 7.767], [3.192, 10.084, 5.878], [8.231, 4.339, 5.226], [9.36, 10.407, 15.4], [5.116, 2.912, 7.652], [6.744, 0.899, 8.442], [8.406, 6.7, 9.645], [7.1, 5.345, 5.908], [7.702, 2.66, 6.953], [7.386, 6.855, 8.411], [3.017, 9.075, 9.901], [7.171, 6.848, 5.228], [1.453, 3.794, 10.131], [4.965, 5.767, 9.479], [3.113, 1.543, 11.678], [7.852, 3.018, 11.128], [4.348, 9.995, 9.714], [8.323, 6.776, 11.266], [7.095, 9.56, 11.15], [1.708, 10.411, 6.51], [7.702, 8.119, 7.445], [9.097, 1.572, 5.138], [4.055, 5.706, 14.801], [2.508, 6.03, 15.233], [4.488, 10.1, 8.108], [6.295, 1.896, 7.25], [0.66, 8.022, 9.914], [1.918, 0.6, 12.287], [5.653, 8.899, 5.933], [4.717, 10.113, 6.498], [10.487, 3.394, 6.44], [1.819, 5.247, 10.728], [2.913, 6.098, 11.644], [4.057, 6.485, 10.594], [4.652, 5.969, 23.862], [1.016, 5.905, 20.235], [4.986, 5.784, 18.42], [6.09, 9.472, 22.336], [6.481, 6.989, 15.864], [1.098, 4.639, 18.044], [3.941, 0.846, 17.947], [7.726, 0.486, 19.743], [1.12, 6.45, 16.611], [5.976, 1.669, 14.79], [6.446, 0.766, 18.259], [6.239, 5.914, 20.215], [2.21, 5.971, 23.811], [0.84, 2.472, 22.33], [9.902, 9.471, 23.862], [4.976, 0.722, 22.044], [0.355, 8.104, 15.583], [5.075, 2.431, 18.598], [8.768, 6.102, 20.153], [10.225, 7.722, 22.048], [5.099, 9.674, 18.21], [4.977, 7.72, 22.049], [3.52, 5.908, 19.905], [10.226, 4.222, 22.046], [10.483, 2.589, 18.069], [2.21, 2.472, 23.804], [9.2, 3.696, 13.77], [8.756, 4.22, 23.439], [6.093, 2.471, 22.34], [7.519, 4.32, 19.8], [9.902, 5.971, 23.862], [2.75, 7.894, 19.739], [3.684, 9.702, 19.81], [4.976, 4.22, 22.048], [2.252, 0.719, 21.848], [1.294, 1.083, 17.96], [0.841, 5.972, 22.336], [2.21, 9.475, 23.809], [3.504, 4.219, 23.436], [7.461, 2.474, 23.818], [7.504, 4.217, 21.855], [6.331, 4.104, 18.238], [2.466, 4.193, 19.693], [7.57, 7.662, 19.663], [7.504, 0.726, 21.855], [1.086, 2.595, 20.095], [7.503, 7.721, 21.854], [4.651, 9.47, 23.86], [3.504, 0.719, 23.434], [6.544, 2.467, 20.212], [6.09, 5.97, 22.338], [9.344, 4.046, 19.041], [3.505, 7.72, 23.437], [7.461, 9.474, 23.809], [6.307, 9.354, 20.108], [2.254, 4.223, 21.85], [9.418, 2.982, 16.407], [8.755, 7.72, 23.438], [9.904, 2.47, 23.859], [10.225, 0.72, 22.044], [4.296, 4.051, 14.903], [8.706, 9.238, 19.344], [4.651, 2.468, 23.862], [3.698, 2.413, 20.066], [1.209, 9.518, 20.149], [2.412, 0.779, 19.634], [7.461, 5.972, 23.811], [9.21, 1.371, 18.891], [4.768, 5.971, 16.426], [2.253, 7.721, 21.854], [0.841, 9.471, 22.334], [8.756, 0.721, 23.439], [5.072, 2.851, 13.954], [10.183, 5.648, 19.11], [9.373, 8.765, 15.064], [0.832, 4.805, 13.396], [7.907, 8.012, 14.676], [5.428, 9.832, 14.189], [0.072, 9.482, 17.919], [9.857, 1.344, 11.824], [6.876, 6.96, 17.912], [10.361, 5.422, 15.426], [8.284, 1.526, 13.995], [8.968, 4.359, 15.377], [5.672, 8.949, 16.389], [4.508, 7.758, 18.629], [3.946, 1.826, 13.011], [3.821, 4.034, 18.168], [1.91, 7.737, 17.957], [7.524, 5.267, 15.643], [9.916, 6.8, 17.848], [3.349, 5.326, 12.95]]}, "structure_after_r2SCAN": {"cell_angstrom": [10.5, 10.5, 29.0], "elements": "Si O O O O O O O O O Si O Si O O Si Si Si O O O O Si O O O O O Si O O Si O O O Si Si O O O O O O O O Si O Si O O Si Si Si O Si Si Si Si O O Si O O Si O O O Si O O Si O O O Hf Hf Hf O O Hf Hf O O O O Hf O O O Hf O O Hf O O O Hf O O Hf Hf Hf O Hf O O O O Hf O Hf O O O Hf Hf O O O O Hf O Hf O Hf O O O O Hf O O O O O O O Hf O O O O Hf Hf Ge Ge Ge Sr O Sr Sr O O O Sr Ge O O O O O O O O", "tags": "10111111100010110000100100100100111111000100100010111111100011001100011121121111111122221112121212122121122122222111212221212212122211211121122211111111111111111111", "positions_angstrom": [[6.743, 4.19, 11.454], [1.604, 3.578, 8.547], [9.11, 1.708, 9.319], [2.343, 2.882, 11.012], [7.624, 5.476, 11.849], [8.141, 9.849, 9.911], [7.038, -0.005, 12.407], [5.906, 4.594, 10.098], [5.57, 9.42, 10.474], [5.848, 6.997, 8.91], [1.526, 3.075, 7.014], [8.261, 9.441, 5.283], [9.205, 2.441, 10.729], [1.726, 1.472, 6.949], [9.822, 6.795, 11.868], [0.49, 7.865, 11.513], [8.939, 3.014, 5.929], [4.393, 4.19, 6.956], [9.164, 0.213, 7.406], [5.529, 4.785, 5.898], [3.869, 0.917, 10.377], [5.599, 0.946, 6.112], [9.341, 0.075, 5.789], [0.038, 9.296, 12.164], [7.541, 5.536, 7.468], [2.897, 3.779, 6.351], [5.737, 3.809, 12.604], [0.413, 10.182, 5.527], [8.28, 0.438, 8.727], [1.911, 7.375, 12.086], [4.138, 5.215, 8.189], [7.196, 8.347, 5.915], [10.339, 3.604, 10.626], [7.472, 8.063, 11.633], [0.809, 0.118, 9.985], [0.476, 0.242, 11.57], [1.485, 9.276, 9.344], [4.628, 6.7, 14.128], [1.435, 9.415, 7.767], [3.192, 10.084, 5.878], [8.231, 4.339, 5.226], [8.798, 10.07, 15.625], [5.116, 2.912, 7.652], [6.744, 0.899, 8.442], [8.429, 6.695, 9.62], [7.1, 5.345, 5.908], [7.702, 2.66, 6.953], [7.386, 6.855, 8.411], [2.989, 9.054, 9.892], [7.171, 6.848, 5.228], [1.382, 3.818, 10.119], [4.958, 5.761, 9.488], [3.069, 1.576, 11.622], [7.744, 2.966, 11.084], [4.3, 10.002, 9.706], [8.299, 6.769, 11.237], [7.061, 9.555, 11.142], [1.708, 10.411, 6.51], [7.702, 8.119, 7.445], [9.097, 1.572, 5.138], [3.575, 5.534, 14.668], [1.99, 5.752, 15.096], [4.488, 10.1, 8.108], [6.295, 1.896, 7.25], [0.598, 8.044, 9.901], [1.867, 0.659, 12.257], [5.653, 8.899, 5.933], [4.717, 10.113, 6.498], [10.487, 3.394, 6.44], [1.698, 5.316, 10.602], [2.785, 6.056, 11.611], [4.04, 6.382, 10.655], [3.975, 5.863, 23.72], [0.344, 5.802, 20.076], [4.353, 5.68, 18.301], [5.414, 9.366, 22.193], [5.915, 6.884, 15.752], [0.491, 4.529, 17.886], [3.285, 0.756, 17.8], [7.05, 0.394, 19.608], [0.618, 6.26, 16.497], [5.948, 1.73, 14.708], [5.79, 0.666, 18.107], [5.595, 5.796, 20.076], [1.534, 5.865, 23.669], [0.164, 2.365, 22.188], [9.226, 9.365, 23.72], [4.299, 0.616, 21.902], [-0.072, 7.88, 15.296], [4.42, 2.335, 18.474], [8.119, 6.036, 19.966], [9.548, 7.615, 21.905], [4.452, 9.584, 18.061], [4.3, 7.614, 21.906], [2.874, 5.807, 19.783], [9.55, 4.116, 21.904], [9.854, 2.466, 17.963], [1.534, 2.366, 23.661], [8.774, 3.601, 13.618], [8.08, 4.114, 23.297], [5.417, 2.365, 22.198], [6.886, 4.216, 19.658], [9.226, 5.865, 23.72], [2.128, 7.789, 19.625], [3.04, 9.609, 19.662], [4.299, 4.114, 21.906], [1.575, 0.613, 21.706], [0.628, 0.94, 17.834], [0.165, 5.866, 22.194], [1.534, 9.369, 23.666], [2.827, 4.113, 23.294], [6.784, 2.368, 23.676], [6.827, 4.111, 21.713], [5.693, 3.997, 18.108], [1.814, 4.102, 19.564], [6.871, 7.582, 19.548], [6.827, 0.62, 21.713], [0.42, 2.5, 19.934], [6.826, 7.615, 21.712], [3.974, 9.364, 23.717], [2.828, 0.613, 23.291], [5.88, 2.362, 20.066], [5.414, 5.864, 22.196], [8.692, 3.989, 18.833], [2.828, 7.613, 23.295], [6.784, 9.368, 23.666], [5.629, 9.277, 19.967], [1.577, 4.117, 21.707], [8.889, 2.838, 16.213], [8.079, 7.614, 23.296], [9.228, 2.364, 23.717], [9.548, 0.614, 21.902], [3.98, 3.906, 14.805], [8.026, 9.14, 19.209], [3.975, 2.362, 23.72], [3.033, 2.316, 19.93], [0.571, 9.399, 20.014], [1.762, 0.67, 19.503], [6.784, 5.866, 23.668], [8.517, 1.328, 18.781], [4.19, 5.881, 16.306], [1.577, 7.615, 21.711], [0.164, 9.365, 22.192], [8.08, 0.614, 23.296], [4.996, 2.878, 13.883], [9.522, 5.586, 18.925], [8.868, 8.488, 15.046], [0.412, 4.78, 13.298], [7.365, 7.878, 14.561], [5.253, 9.935, 14.134], [-0.558, 9.312, 17.842], [9.806, 1.347, 11.827], [6.265, 6.836, 17.784], [9.824, 5.307, 15.302], [8.261, 1.349, 14.118], [8.435, 4.255, 15.216], [5.107, 8.855, 16.252], [3.904, 7.659, 18.523], [4.009, 1.733, 12.898], [3.173, 3.944, 18.035], [1.325, 7.605, 17.822], [6.98, 5.142, 15.475], [9.34, 6.72, 17.624], [2.987, 5.163, 12.9]]}, "run_times": ["melt and quench of 2 cells with the learned potential PET-MAD, 64 runs (164 atoms): 3,518 to 6,139 s each on 4 vCPUs (AMD EPYC).", "r²SCAN relaxation, 128 runs (164 atoms): 112 to 991 s each on 16 vCPUs (AMD EPYC, Intel Xeon).", "HSE06 single point, 4 runs (164 atoms): 433 to 729 s each on 16 vCPUs (AMD EPYC, Intel Xeon)."]}